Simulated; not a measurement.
{"formula": "BaOs2Si2", "space_group": "Fddd", "property": "optical response and colour of a metal", "method": {"name": "r²SCAN", "program": "dft", "known_error": "In our tests on 21 metals, its reflectance near 633 nm missed the measured one by 4 percentage points in the median, but by 19 to 28 in copper, TiN and AuAl₂, and in an earlier test by 38 in VN."}, "notes": ["The spectrum is that of independent particles, without local fields or spin–orbit coupling. The free electrons' damping isn't calculated, but taken as 0.1 eV. The transitions between bands are smeared by 0.1 eV, and their lifetimes, which would smooth peaks and dips, are left out.", "A reflectance is a flat surface's at normal incidence, and the colour is that of its mirror reflection in daylight. They and ε are means over polarisations. The film is free-standing and has that mean ε, and the sunlight is AM1.5G. The sphere is far smaller than the wavelength, and a value for a range is a mean over photon energy. The dip is the lowest clear local minimum from 390 to 750 nm, and its place is only rough.", "The lowest plasmon is taken as the first energy at which ε₁ rises through zero with an ε₂ under 2, or under 5 if that zero is sharp. The strongest peak of energy loss can lie far higher. Over 8 eV ε₁ often grazes zero, so the plasmon can be many eV wide, and another zero could have counted. Its energy hasn't been tested against measurement."], "values": {"unscreened_plasma_energy_of_free_electrons_eV": 2.3, "least_unscreened_plasma_energy_over_polarisations_eV": 1.87, "polarisation_of_plasmon_and_onset": "along b", "lowest_plasmon_eV": 16.67, "interband_onset_eV": null, "reflectance_percent": {"450 nm": 44, "550 nm": 41, "633 nm": 39, "650 nm": 38}, "permittivity_at_633_nm": {"ε1": 8.2, "ε2": 12}, "dip_in_reflectance": {"wavelength_nm": 690, "reflectance_percent": 38}, "interband_ε2": {"0.5 eV": 29, "0.75 eV": 16, "1 eV": 19, "1.25 eV": 18, "1.5 eV": 13, "2 eV": 12, "3 eV": 12, "5 eV": 7.6}, "colour_CIELAB": {"L*": 70, "a*": 0, "b*": -4, "C*": 4}, "sunlight_absorbed_by_an_opaque_piece_percent": 56, "daylight_through_a_10_nm_film_percent": 33, "width_of_hyperbolic_range_eV": 0.0, "absorption_of_a_small_sphere_in_water_um2_per_um3": {"400 to 700 nm": 13, "700 to 1350 nm": 7.0}, "mean_interband_ε2_from_800_to_2500_nm": 18}, "structure": {"origin_choice": 2, "cell": {"a": 6.49, "b": 10.366, "c": 12.191}, "sites": [["Ba", "8a", 0.125, 0.125, 0.125], ["Os", "16g", 0.125, 0.125, 0.4994], ["Si", "16f", 0.125, 0.4489, 0.125]], "relaxed_in": "r²SCAN", "starting_structure": "a calculated one, made by putting other elements into a structure from the Materials Project or the Crystallography Open Database and relaxing it with the learned potential PET-OMat"}, "ground_state": {"method": "r²SCAN", "program": "dft", "energy_above_hull_meV_per_atom": 0, "magnetic_order": "none"}, "notes_on_the_results": {"notes": ["The free electrons' plasma energy is 2.30 eV (2.0 along a, 2.9 along b and 1.9 along c). The plasmon is given for light polarised along b, where the crystal conducts best. That polarisation's ε₁ first rises through zero at 1.08 eV, but with an ε₂ of 12 that is too damped to count as a plasmon. The lowest zero that is sharp, or has little loss, is the plasmon at 16.67 eV.", "Up to 8 eV, the mean ε₂ of the transitions between bands has a local peak of 8.9 at 6.3 eV. For light polarised along b, the ε₂ of the transitions between bands is already over 1 at 0.3 eV, the lowest energy that is looked at, so no onset is given. A clear window, in which it stays under 1 just above the plasmon, is looked for only where the plasmon lies under 5 eV.", "At 633 nm, by axis, ε is 5.9 + 11i along a, 8.4 + 6.8i along b and 10 + 18i along c. Depending on the polarisation, it reflects 39% along a, 31% along b and 47% along c, a contrast of 16 points.", "The absorption of a small sphere of it in water has no strong, clear peak between 0.5 and 5 eV, but rises to 40 μm² per μm³ by 5 eV. The sphere's plasmon needs ε₁ near −3.5 and a small ε₂.", "From 0.3 eV, the lowest energy that is looked at, to 1.08 eV, ε₁ is negative for one polarisation and positive for another, and that is the widest of several such stretches. But to count as hyperbolic it has to be larger in size than ε₂ in both, and no such range is 0.05 eV wide. Within that stretch it comes nearest at 0.59 eV, where ε is 8.9 + 12i along a, −23 + 32i along b and 4.4 + 27i along c."]}, "run_times": {"this_property": ["r²SCAN single point with independent-particle optics (10 atoms, 7×7×7 k-mesh, 141 bands, k·p interpolation between the k-points): 3.2 min on 4 vCPUs (Intel Xeon)."]}}